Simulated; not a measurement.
{"series": "Ions by the loss of Me from SnMeX, in the gas", "what_changes": "the ligand X", "about": "These values are gathered from the members' own records, and the series may have further members that aren't given here. A pair of members is compared in the methods that have both. The methods disagree on it if two put it in opposite orders, each by more than any stated margin, and it's otherwise too close to tell if one is within that margin. Signs are counted likewise. A percentage is null where the mean size is within the margin. Agreement between methods doesn't show that they're right.", "quantities": [{"quantity": "the threshold at 0 K of dissociative attachment, with the electron on what is lost, in eV", "methods_and_checks": ["A threshold is the least energy that an electron has to bring for the parts at rest, with no barrier or resonance calculated, and a negative one means that the step gives out energy. Single points in PySCF, in a triple-zeta basis with diffuse functions (quadruple zeta for CCSD(T)), on ωB97X-D3(BJ) structures, with a shared spin–orbit shift and, unless the value is vertical, zero-point energy. A member may never have been made. Each ion has the lowest form that any start reached. Other isomers weren't searched for, and may lie lower. Thresholds of attachment aren't checked against measurements."], "members": [{"member": "e⁻ + SnHMe → SnH + CH3⁻ (X = H)", "ωB97M-V": 2.25, "PBE0-D3(BJ)": 2.33, "r²SCAN-D4": 2.24, "B2GP-PLYP-D3(BJ)": 2.31, "CCSD(T)": 2.25}, {"member": "e⁻ + SnMe2 → SnMe + CH3⁻ (X = Me)", "ωB97M-V": 2.31, "PBE0-D3(BJ)": 2.37, "r²SCAN-D4": 2.29, "B2GP-PLYP-D3(BJ)": 2.36, "CCSD(T)": 2.31}, {"member": "e⁻ + SnMeEt → SnEt + CH3⁻ (X = Et)", "ωB97M-V": 2.33, "PBE0-D3(BJ)": 2.38, "r²SCAN-D4": 2.3, "B2GP-PLYP-D3(BJ)": 2.37, "CCSD(T)": 2.32}, {"member": "e⁻ + SnMe(CF3) → Sn(CF3) + CH3⁻ (X = CF3, trifluoromethyl)", "ωB97M-V": 2.37, "PBE0-D3(BJ)": 2.44, "r²SCAN-D4": 2.36, "B2GP-PLYP-D3(BJ)": 2.42, "CCSD(T)": 2.37}, {"member": "e⁻ + SnMe(vinyl) → Sn(vinyl) + CH3⁻ (X = vinyl, vinyl)", "ωB97M-V": 2.34, "PBE0-D3(BJ)": 2.4, "r²SCAN-D4": 2.31, "B2GP-PLYP-D3(BJ)": 2.38, "CCSD(T)": 2.33}, {"member": "e⁻ + SnMe(SiH3) → Sn(SiH3) + CH3⁻ (X = SiH3, silyl)", "ωB97M-V": 2.23, "PBE0-D3(BJ)": 2.3, "r²SCAN-D4": 2.2, "B2GP-PLYP-D3(BJ)": 2.29, "CCSD(T)": 2.22}, {"member": "e⁻ + SnMeF → SnF + CH3⁻ (X = F)", "ωB97M-V": 2.37, "PBE0-D3(BJ)": 2.44, "r²SCAN-D4": 2.36, "B2GP-PLYP-D3(BJ)": 2.42, "CCSD(T)": 2.37}, {"member": "e⁻ + SnMeCl → SnCl + CH3⁻ (X = Cl)", "ωB97M-V": 2.32, "PBE0-D3(BJ)": 2.39, "r²SCAN-D4": 2.31, "B2GP-PLYP-D3(BJ)": 2.37, "CCSD(T)": 2.32}, {"member": "e⁻ + SnMeBr → SnBr + CH3⁻ (X = Br)", "ωB97M-V": 2.29, "PBE0-D3(BJ)": 2.36, "r²SCAN-D4": 2.27, "B2GP-PLYP-D3(BJ)": 2.34, "CCSD(T)": 2.29}, {"member": "e⁻ + SnMeI → SnI + CH3⁻ (X = I)", "ωB97M-V": 2.25, "PBE0-D3(BJ)": 2.32, "r²SCAN-D4": 2.22, "B2GP-PLYP-D3(BJ)": 2.3, "CCSD(T)": 2.24}, {"member": "e⁻ + SnMe(NH2) → Sn(NH2) + CH3⁻ (X = NH2, amido)", "ωB97M-V": 2.42, "PBE0-D3(BJ)": 2.48, "r²SCAN-D4": 2.39, "B2GP-PLYP-D3(BJ)": 2.47, "CCSD(T)": 2.41}, {"member": "e⁻ + SnMe(NMe2) → Sn(NMe2) + CH3⁻ (X = NMe2, dimethylamido)", "ωB97M-V": 2.41, "PBE0-D3(BJ)": 2.46, "r²SCAN-D4": 2.37, "B2GP-PLYP-D3(BJ)": 2.44, "CCSD(T)": 2.41}, {"member": "e⁻ + SnMe(OH) → Sn(OH) + CH3⁻ (X = OH, hydroxo)", "ωB97M-V": 2.41, "PBE0-D3(BJ)": 2.48, "r²SCAN-D4": 2.4, "B2GP-PLYP-D3(BJ)": 2.46, "CCSD(T)": 2.42}, {"member": "e⁻ + SnMe(OMe) → Sn(OMe) + CH3⁻ (X = OMe, methoxo)", "ωB97M-V": 2.44, "PBE0-D3(BJ)": 2.49, "r²SCAN-D4": 2.42, "B2GP-PLYP-D3(BJ)": 2.48, "CCSD(T)": 2.44}], "agreement": {"margin": 0.05, "all methods": {"on_each_member's_sign": {"agree": 14, "disagree": 0}, "on_each_pair's_order": {"agree": 51, "disagree": 0, "too_close_to_tell": 40}}, "PBE0-D3(BJ) against ωB97M-V": {"on_each_member's_sign": {"agree": 14, "disagree": 0}, "on_each_pair's_order": {"agree": 52, "disagree": 0, "too_close_to_tell": 39}, "mean_difference": 0.0643, "mean_absolute_difference_as_percent_of_the_mean_size": 2.7, "mean_absolute_difference_in_changes_between_members_as_percent_of_their_mean_size": 12.8}, "r²SCAN-D4 against ωB97M-V": {"on_each_member's_sign": {"agree": 14, "disagree": 0}, "on_each_pair's_order": {"agree": 56, "disagree": 0, "too_close_to_tell": 35}, "mean_difference": -0.0214, "mean_absolute_difference_as_percent_of_the_mean_size": 0.9, "mean_absolute_difference_in_changes_between_members_as_percent_of_their_mean_size": 14.4}, "B2GP-PLYP-D3(BJ) against ωB97M-V": {"on_each_member's_sign": {"agree": 14, "disagree": 0}, "on_each_pair's_order": {"agree": 55, "disagree": 0, "too_close_to_tell": 36}, "mean_difference": 0.0479, "mean_absolute_difference_as_percent_of_the_mean_size": 2.0, "mean_absolute_difference_in_changes_between_members_as_percent_of_their_mean_size": 10.5}, "CCSD(T) against ωB97M-V": {"on_each_member's_sign": {"agree": 14, "disagree": 0}, "on_each_pair's_order": {"agree": 57, "disagree": 0, "too_close_to_tell": 34}, "mean_difference": -0.00286, "mean_absolute_difference_as_percent_of_the_mean_size": 0.2, "mean_absolute_difference_in_changes_between_members_as_percent_of_their_mean_size": 7.9}}}, {"quantity": "the threshold at 0 K of dissociative ionisation, in eV", "methods_and_checks": ["A threshold is the least energy that an electron has to bring for the parts at rest, with no barrier or resonance calculated, and a negative one means that the step gives out energy. Single points in PySCF, in a triple-zeta basis with diffuse functions (quadruple zeta for CCSD(T)), on ωB97X-D3(BJ) structures, with a shared spin–orbit shift and, unless the value is vertical, zero-point energy. A member may never have been made. Each ion has the lowest form that any start reached. Other isomers weren't searched for, and may lie lower. The check that follows covers only the members that are marked as within it. On 16 measured thresholds of dissociative ionisation (of halomethanes, three hydrides and three carbonyls), ωB97M-V is off by a mean of 0.25 eV (2.1%), which passes the limit of 3% that was set beforehand, as do its trends."], "members": [{"member": "e⁻ + SnHMe → SnH⁺ + CH3 + 2 e⁻ (X = H)", "ωB97M-V": 9.58, "PBE0-D3(BJ)": 9.61, "r²SCAN-D4": 9.58, "B2GP-PLYP-D3(BJ)": 9.53, "CCSD(T)": 9.6}, {"member": "e⁻ + SnMe2 → SnMe⁺ + CH3 + 2 e⁻ (X = Me)", "ωB97M-V": 9.09, "PBE0-D3(BJ)": 9.08, "r²SCAN-D4": 9.03, "B2GP-PLYP-D3(BJ)": 9.04, "CCSD(T)": 9.14}, {"member": "e⁻ + SnMeEt → SnEt⁺ + CH3 + 2 e⁻ (X = Et)", "ωB97M-V": 9.04, "PBE0-D3(BJ)": 9.01, "r²SCAN-D4": 8.96, "B2GP-PLYP-D3(BJ)": 8.97, "CCSD(T)": 9.08}, {"member": "e⁻ + SnMe(CF3) → Sn(CF3)⁺ + CH3 + 2 e⁻ (X = CF3, trifluoromethyl)", "ωB97M-V": 10.12, "PBE0-D3(BJ)": 10.07, "r²SCAN-D4": 10.03, "B2GP-PLYP-D3(BJ)": 10.06, "CCSD(T)": 10.15}, {"member": "e⁻ + SnMe(vinyl) → Sn(vinyl)⁺ + CH3 + 2 e⁻ (X = vinyl, vinyl)", "ωB97M-V": 9.08, "PBE0-D3(BJ)": 9.06, "r²SCAN-D4": 8.99, "B2GP-PLYP-D3(BJ)": 9.01, "CCSD(T)": 9.12}, {"member": "e⁻ + SnMe(SiH3) → Sn(SiH3)⁺ + CH3 + 2 e⁻ (X = SiH3, silyl)", "ωB97M-V": 9.39, "PBE0-D3(BJ)": 9.39, "r²SCAN-D4": 9.35, "B2GP-PLYP-D3(BJ)": 9.33, "CCSD(T)": 9.42}, {"member": "e⁻ + SnMeF → SnF⁺ + CH3 + 2 e⁻ (X = F)", "ωB97M-V": 9.65, "PBE0-D3(BJ)": 9.65, "r²SCAN-D4": 9.57, "B2GP-PLYP-D3(BJ)": 9.58, "CCSD(T)": 9.66}, {"member": "e⁻ + SnMeCl → SnCl⁺ + CH3 + 2 e⁻ (X = Cl)", "ωB97M-V": 9.53, "PBE0-D3(BJ)": 9.51, "r²SCAN-D4": 9.42, "B2GP-PLYP-D3(BJ)": 9.45, "CCSD(T)": 9.53}, {"member": "e⁻ + SnMeBr → SnBr⁺ + CH3 + 2 e⁻ (X = Br)", "ωB97M-V": 9.44, "PBE0-D3(BJ)": 9.4, "r²SCAN-D4": 9.31, "B2GP-PLYP-D3(BJ)": 9.34, "CCSD(T)": 9.44}, {"member": "e⁻ + SnMeI → SnI⁺ + CH3 + 2 e⁻ (X = I)", "ωB97M-V": 9.33, "PBE0-D3(BJ)": 9.26, "r²SCAN-D4": 9.15, "B2GP-PLYP-D3(BJ)": 9.19, "CCSD(T)": 9.27}, {"member": "e⁻ + SnMe(NH2) → Sn(NH2)⁺ + CH3 + 2 e⁻ (X = NH2, amido)", "ωB97M-V": 9.05, "PBE0-D3(BJ)": 9.04, "r²SCAN-D4": 8.97, "B2GP-PLYP-D3(BJ)": 8.98, "CCSD(T)": 9.07}, {"member": "e⁻ + SnMe(NMe2) → Sn(NMe2)⁺ + CH3 + 2 e⁻ (X = NMe2, dimethylamido)", "ωB97M-V": 8.78, "PBE0-D3(BJ)": 8.73, "r²SCAN-D4": 8.65, "B2GP-PLYP-D3(BJ)": 8.63, "CCSD(T)": 8.76}, {"member": "e⁻ + SnMe(OH) → Sn(OH)⁺ + CH3 + 2 e⁻ (X = OH, hydroxo)", "ωB97M-V": 9.15, "PBE0-D3(BJ)": 9.15, "r²SCAN-D4": 9.07, "B2GP-PLYP-D3(BJ)": 9.08, "CCSD(T)": 9.19}, {"member": "e⁻ + SnMe(OMe) → Sn(OMe)⁺ + CH3 + 2 e⁻ (X = OMe, methoxo)", "ωB97M-V": 8.9, "PBE0-D3(BJ)": 8.87, "r²SCAN-D4": 8.77, "B2GP-PLYP-D3(BJ)": 8.77, "CCSD(T)": 8.91}], "agreement": {"margin": 0.05, "all methods": {"on_each_member's_sign": {"agree": 14, "disagree": 0}, "on_each_pair's_order": {"agree": 81, "disagree": 0, "too_close_to_tell": 10}}, "PBE0-D3(BJ) against ωB97M-V": {"on_each_member's_sign": {"agree": 14, "disagree": 0}, "on_each_pair's_order": {"agree": 82, "disagree": 0, "too_close_to_tell": 9}, "mean_difference": -0.0214, "mean_absolute_difference_as_percent_of_the_mean_size": 0.3, "mean_absolute_difference_in_changes_between_members_as_percent_of_their_mean_size": 7.5}, "r²SCAN-D4 against ωB97M-V": {"on_each_member's_sign": {"agree": 14, "disagree": 0}, "on_each_pair's_order": {"agree": 81, "disagree": 0, "too_close_to_tell": 10}, "mean_difference": -0.0914, "mean_absolute_difference_as_percent_of_the_mean_size": 1.0, "mean_absolute_difference_in_changes_between_members_as_percent_of_their_mean_size": 12.2}, "B2GP-PLYP-D3(BJ) against ωB97M-V": {"on_each_member's_sign": {"agree": 14, "disagree": 0}, "on_each_pair's_order": {"agree": 81, "disagree": 0, "too_close_to_tell": 10}, "mean_difference": -0.0836, "mean_absolute_difference_as_percent_of_the_mean_size": 0.9, "mean_absolute_difference_in_changes_between_members_as_percent_of_their_mean_size": 8.8}, "CCSD(T) against ωB97M-V": {"on_each_member's_sign": {"agree": 14, "disagree": 0}, "on_each_pair's_order": {"agree": 82, "disagree": 0, "too_close_to_tell": 9}, "mean_difference": 0.015, "mean_absolute_difference_as_percent_of_the_mean_size": 0.3, "mean_absolute_difference_in_changes_between_members_as_percent_of_their_mean_size": 7.9}}}, {"quantity": "the threshold at 0 K of dissociative attachment, with the electron on what remains, in eV", "methods_and_checks": ["A threshold is the least energy that an electron has to bring for the parts at rest, with no barrier or resonance calculated, and a negative one means that the step gives out energy. Single points in PySCF, in a triple-zeta basis with diffuse functions (quadruple zeta for CCSD(T)), on ωB97X-D3(BJ) structures, with a shared spin–orbit shift and, unless the value is vertical, zero-point energy. A member may never have been made. Each ion has the lowest form that any start reached. Other isomers weren't searched for, and may lie lower. Thresholds of attachment aren't checked against measurements."], "members": [{"member": "e⁻ + SnHMe → SnH⁻ + CH3 (X = H)", "ωB97M-V": 1.22, "PBE0-D3(BJ)": 1.05, "r²SCAN-D4": 0.79, "B2GP-PLYP-D3(BJ)": 1.18, "CCSD(T)": 1.13}, {"member": "e⁻ + SnMe2 → SnMe⁻ + CH3 (X = Me)", "ωB97M-V": 1.54, "PBE0-D3(BJ)": 1.36, "r²SCAN-D4": 1.12, "B2GP-PLYP-D3(BJ)": 1.47, "CCSD(T)": 1.44}, {"member": "e⁻ + SnMeEt → SnEt⁻ + CH3 (X = Et)", "ωB97M-V": 1.51, "PBE0-D3(BJ)": 1.32, "r²SCAN-D4": 1.07, "B2GP-PLYP-D3(BJ)": 1.43, "CCSD(T)": 1.4}, {"member": "e⁻ + SnMe(CF3) → Sn(CF3)⁻ + CH3 (X = CF3, trifluoromethyl)", "ωB97M-V": 0.8, "PBE0-D3(BJ)": 0.66, "r²SCAN-D4": 0.42, "B2GP-PLYP-D3(BJ)": 0.73, "CCSD(T)": 0.7}, {"member": "e⁻ + SnMe(vinyl) → Sn(vinyl)⁻ + CH3 (X = vinyl, vinyl)", "ωB97M-V": 1.4, "PBE0-D3(BJ)": 1.21, "r²SCAN-D4": 0.95, "B2GP-PLYP-D3(BJ)": 1.35, "CCSD(T)": 1.3}, {"member": "e⁻ + SnMe(SiH3) → Sn(SiH3)⁻ + CH3 (X = SiH3, silyl)", "ωB97M-V": 0.79, "PBE0-D3(BJ)": 0.64, "r²SCAN-D4": 0.37, "B2GP-PLYP-D3(BJ)": 0.76, "CCSD(T)": 0.7}, {"member": "e⁻ + SnMeF → SnF⁻ + CH3 (X = F)", "ωB97M-V": 1.37, "PBE0-D3(BJ)": 1.21, "r²SCAN-D4": 1.01, "B2GP-PLYP-D3(BJ)": 1.32, "CCSD(T)": 1.31}, {"member": "e⁻ + SnMeCl → SnCl⁻ + CH3 (X = Cl)", "ωB97M-V": 1.07, "PBE0-D3(BJ)": 0.94, "r²SCAN-D4": 0.73, "B2GP-PLYP-D3(BJ)": 1.03, "CCSD(T)": 1.01}, {"member": "e⁻ + SnMeBr → SnBr⁻ + CH3 (X = Br)", "ωB97M-V": 0.97, "PBE0-D3(BJ)": 0.85, "r²SCAN-D4": 0.64, "B2GP-PLYP-D3(BJ)": 0.94, "CCSD(T)": 0.91}, {"member": "e⁻ + SnMeI → SnI⁻ + CH3 (X = I)", "ωB97M-V": 0.83, "PBE0-D3(BJ)": 0.72, "r²SCAN-D4": 0.51, "B2GP-PLYP-D3(BJ)": 0.81, "CCSD(T)": 0.77}, {"member": "e⁻ + SnMe(NH2) → Sn(NH2)⁻ + CH3 (X = NH2, amido)", "ωB97M-V": 1.95, "PBE0-D3(BJ)": 1.78, "r²SCAN-D4": 1.58, "B2GP-PLYP-D3(BJ)": 1.91, "CCSD(T)": 1.87}, {"member": "e⁻ + SnMe(NMe2) → Sn(NMe2)⁻ + CH3 (X = NMe2, dimethylamido)", "ωB97M-V": 1.84, "PBE0-D3(BJ)": 1.68, "r²SCAN-D4": 1.48, "B2GP-PLYP-D3(BJ)": 1.81, "CCSD(T)": 1.79}, {"member": "e⁻ + SnMe(OH) → Sn(OH)⁻ + CH3 (X = OH, hydroxo)", "ωB97M-V": 1.67, "PBE0-D3(BJ)": 1.51, "r²SCAN-D4": 1.31, "B2GP-PLYP-D3(BJ)": 1.63, "CCSD(T)": 1.6}, {"member": "e⁻ + SnMe(OMe) → Sn(OMe)⁻ + CH3 (X = OMe, methoxo)", "ωB97M-V": 1.6, "PBE0-D3(BJ)": 1.42, "r²SCAN-D4": 1.23, "B2GP-PLYP-D3(BJ)": 1.56, "CCSD(T)": 1.53}], "agreement": {"margin": 0.05, "all methods": {"on_each_member's_sign": {"agree": 14, "disagree": 0}, "on_each_pair's_order": {"agree": 86, "disagree": 0, "too_close_to_tell": 5}}, "PBE0-D3(BJ) against ωB97M-V": {"on_each_member's_sign": {"agree": 14, "disagree": 0}, "on_each_pair's_order": {"agree": 86, "disagree": 0, "too_close_to_tell": 5}, "mean_difference": -0.158, "mean_absolute_difference_as_percent_of_the_mean_size": 11.9, "mean_absolute_difference_in_changes_between_members_as_percent_of_their_mean_size": 6.4}, "r²SCAN-D4 against ωB97M-V": {"on_each_member's_sign": {"agree": 14, "disagree": 0}, "on_each_pair's_order": {"agree": 86, "disagree": 0, "too_close_to_tell": 5}, "mean_difference": -0.382, "mean_absolute_difference_as_percent_of_the_mean_size": 28.8, "mean_absolute_difference_in_changes_between_members_as_percent_of_their_mean_size": 10.8}, "B2GP-PLYP-D3(BJ) against ωB97M-V": {"on_each_member's_sign": {"agree": 14, "disagree": 0}, "on_each_pair's_order": {"agree": 86, "disagree": 0, "too_close_to_tell": 5}, "mean_difference": -0.045, "mean_absolute_difference_as_percent_of_the_mean_size": 3.4, "mean_absolute_difference_in_changes_between_members_as_percent_of_their_mean_size": 4.2}, "CCSD(T) against ωB97M-V": {"on_each_member's_sign": {"agree": 14, "disagree": 0}, "on_each_pair's_order": {"agree": 86, "disagree": 0, "too_close_to_tell": 5}, "mean_difference": -0.0786, "mean_absolute_difference_as_percent_of_the_mean_size": 5.9, "mean_absolute_difference_in_changes_between_members_as_percent_of_their_mean_size": 5.0}}}]}